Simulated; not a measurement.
{"formula": "Ca2UHfN4", "space_group": "P2/m", "property": "plasma frequency and Fermi velocity", "method": {"name": "r²SCAN", "program": "The DFT code and BoltzTraP2 26.3.1", "known_error": "In our tests on 28 metals, its plasma frequencies missed the measured ones by 13% in the median and were mostly too high, most of all in the magnets Fe and FeSn, at 1.7 and 2.6 times the measured."}, "notes": ["BoltzTraP2 interpolated the bands from 490 irreducible k-points. The sums over the Fermi surface are at 300 K, without spin–orbit coupling. The plasma frequency is Drude's, unscreened. All electrons are taken to have one mean free path λ, which isn't calculated. Correlations that make electrons heavier are left out.", "In reality an actinide's 5f bands are much changed by spin–orbit coupling and by correlation, which are left out, so these figures are only a rough guide wherever those bands reach the Fermi level.", "These are the figures of the magnetic order that is given, and can change much with that order.", "The remaining notes are on the crystal's structure and ground state.", "A partly filled 5f shell has several states in r²SCAN, and a calculation can end in one that is up to 0.1 eV per atom above the lowest, with another gap and another ranking of the magnetic orders. In our tests, r²SCAN's volumes for metals with moments on uranium ran from 4% too small to 7% too large. In our tests against measurement, r²SCAN bound U₂N₃ too strongly, by 0.12 to 0.15 eV per atom, though it had UN's formation energy right.", "DFT can miss strong correlation in the 5f bands of uranium, so the real states at the Fermi level may be quite different.", "r²SCAN can give a metal moments that are too large, or that the real one lacks, and can choose the wrong order."], "caution": "The crystal's structure or ground state is in some doubt; see the notes after the results.", "values": {"plasma_frequency_eV": 2.43, "rms_fermi_velocity_1e5_m_per_s": 3.48, "resistivity_times_mean_free_path_1e-16_ohm_m2": 30.4, "lowest_plasma_frequency_eV": 1.96, "highest_plasma_frequency_eV": 2.75, "resistivity_times_mean_free_path_along_best_axis_1e-16_ohm_m2": 25.8, "resistivity_times_mean_free_path_along_worst_axis_1e-16_ohm_m2": 45.8, "spin_polarisation_of_current_percent": 13}, "structure": {"cell": {"a": 5.861, "b": 3.397, "c": 5.936, "beta": 108.62}, "sites": [["Ca", "1a", 0, 0, 0], ["Ca", "1e", 0.5, 0.5, 0], ["U", "1f", 0, 0.5, 0.5], ["Hf", "1g", 0.5, 0, 0.5], ["N", "2m", 0.2504, 0, 0.7159], ["N", "2n", 0.2659, 0.5, 0.2889]], "relaxed_in": "r²SCAN", "starting_structure": "a calculated one from the Alexandria database"}, "ground_state": {"method": "r²SCAN", "program": "dft", "energy_above_hull_meV_per_atom": 31, "magnetic_order": "ferromagnetic"}, "notes_on_the_results": {"notes": ["The plasma frequency is 2.75 eV at 15° from the normal to the ab plane, 2.51 along b and 1.96 at 15° from a, with a root mean square of 2.43.", "The resistivity times λ is 25.8 × 10⁻¹⁶ Ω m² along b, 26.3 at 15° from the normal to the ab plane and 45.8 at 15° from a, with a harmonic mean of 30.4.", "The mean plasma frequency is 1.83 eV for the majority spin and 1.60 eV for the minority spin, which add in squares. In these sums the two spins have 0.19 and 0.07 states per eV and atom, with root-mean-square velocities of 3.10 and 4.29 × 10⁵ m/s. With one relaxation time, the current's spin polarisation is 13%, in favour of the majority spin.", "The remaining notes are on the crystal's structure and ground state.", "The ground state's moments on uranium are the spins alone, without the orbital moments that spin–orbit coupling brings. The real moments on uranium, and their order, may be quite different, and in many such metals they vanish.", "Spin–orbit coupling takes the ground state's density of states at the Fermi level from 0.27 to 0.33 per eV per atom."]}, "run_times": {"this_property": ["r²SCAN single point with band energies, 3 runs (8 atoms, 840 k-points, spin-polarised): from 21 s (bands at 180 k-points) to 27 s (bands at 490 k-points) on 16 vCPUs (Intel Xeon), summing to 70 s.", "BoltzTraP2, band interpolation and Boltzmann transport, 2 runs (8 atoms, 6 bands): 5 s (180 irreducible k-points) and 5 s (490 irreducible k-points) on 4 vCPUs (AMD EPYC).", "Together these used 19 vCPU-minutes."]}}